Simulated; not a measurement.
{"formula": "SrIrPtAl2", "space_group": "P4/nmm", "property": "Bader charges", "method": {"name": "r²SCAN, with Bader's analysis of the density", "program": "our DFT code", "known_error": "In our tests on over 100 crystals, our DFT code's and VASP's mean charges of an element differed by 0.01 e in the median, and by about 0.3 e at most, in perchlorates, where our DFT code's match a calculation with all the electrons."}, "notes": ["Sites are numbered by element in the order of the structure's list, and are given only where an element's atoms differ by 0.05 e or more.", "A Bader charge is not an oxidation state: in a salt it's usually smaller, and in an alloy it also counts how the atoms share the space.", "Our own script averages the atoms' charges, and gives any maximum of the density on a bond between two like atoms of a non-metal or metalloid to those atoms.", "Electrons between the atoms, as in an electride, count as an atom's unless the density has a maximum there.", "The values leave out spin–orbit coupling."], "values": {"mean_charges_e": {"Sr": 1.41, "Ir": -2.14, "Pt": -3.0, "Al": 1.87}, "charges_of_unlike_sites_e": {"Al1": 1.8, "Al2": 1.93}, "mean_basin_volumes_Å3": {"Sr": 17.4, "Ir": 28.0, "Pt": 36.6, "Al": 7.4}}, "structure": {"origin_choice": 2, "cell": {"a": 4.346, "c": 10.239}, "sites": [["Sr", "2c", 0.25, 0.25, 0.2368], ["Ir", "2a", 0.75, 0.25, 0], ["Pt", "2c", 0.25, 0.25, 0.6283], ["Al", "2b", 0.75, 0.25, 0.5], ["Al", "2c", 0.25, 0.25, 0.8847]], "relaxed_in": "r²SCAN", "starting_structure": "a calculated one from the Open Quantum Materials Database"}, "ground_state": {"method": "r²SCAN", "program": "our DFT code", "energy_above_hull_meV_per_atom": 31, "magnetic_order": "none"}, "run_times": {"this_property": ["Our DFT code, r²SCAN single point with Bader charges (10 atoms, 486 k-points): 15 s on 4 vCPUs (AMD EPYC)."]}}